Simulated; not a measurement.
{"formula": "ScMg2In4", "space_group": "Cmmm", "property": "relaxed structure and formation energy", "method": {"name": "r²SCAN", "program": "dft", "known_error": "On alloys and other crystals with few anions or none in our tests, it missed measured formation enthalpies by 0.05 eV per atom and volumes by 1.5% on average. Its competing phases and elements may have used any of our builds. Put on one zero, their energies agreed within 0.13 meV per atom in nine of ten, but about one magnetic run in fifty ended in another state."}, "notes": ["A learned potential took the relaxation's first steps, and DFT finished it. No distortion of lower symmetry was looked for, except any that an order of spins or orbitals brings, so the crystal may be unstable against one.", "The hull is built from a list of measured and predicted phases of these elements, in the same method. Most of those were relaxed by a learned potential and then loosely by DFT, which in a few left the potential's cell as it was.", "In our tests the cohesive energies of 22 transition metals missed by 0.4 eV per atom on average, and a compound carries its elements' errors in proportion.", "The states at the Fermi level are averaged over about 0.1 eV.", "A label such as In1 counts that element's sites, in the structure's order.", "The formation energy is relative to hcp Sc (ferromagnetic in r²SCAN, unlike the real metal; the moments lower that metal by about 40 meV per Sc atom), hcp Mg and tetragonal In.", "Our list of phases has no other structure of this formula, so none was compared."], "values": {"formation_energy_eV_per_atom": -0.238, "energy_above_hull_meV_per_atom": 65, "cohesive_energy_eV_per_atom": 2.67, "band_gap_eV": 0.0, "states_at_fermi_level_per_eV_per_atom": 0.38, "unenhanced_sommerfeld_coefficient_mJ_per_K2_per_mol_of_atoms": 0.91, "density_g_per_cm3": 5.38, "volume_Å3_per_atom": 24.39, "magnetic_order": "none", "dimensions_of_bonding": 3, "is_polar": false, "nearest_neighbours_Å": {"Mg–In": 3.04, "Sc–In": 3.04}, "neighbours": {"Sc": "8 In (4 at 3.04 and 4 at 3.09 Å) and 4 Mg at 3.32 Å [cuboctahedron]", "Mg": "8 In (2 at 3.04, 2 at 3.19 and 4 at 3.20 Å), 2 Sc at 3.32 Å and 1 Mg at 3.53 Å", "In1": "2 Sc at 3.09 Å, 4 In at 3.09 Å and 4 Mg at 3.20 Å", "In2": "4 Mg (2 at 3.04 and 2 at 3.19 Å), 2 Sc at 3.04 Å and 4 In at 3.09 Å"}, "lowest_mixture_of_other_formulas": [{"formula": "Sc2MgIn5", "space_group": "Pbam", "share_of_atoms": 0.571, "formation_energy_eV_per_atom": -0.428, "structure_is_by_analogy": true}, {"formula": "MgIn", "space_group": "P4/mmm", "share_of_atoms": 0.429, "formation_energy_eV_per_atom": -0.136, "structure_is_from": "the Materials Project"}], "energy_above_that_mixture_meV_per_atom": 65}, "structure": {"cell": {"a": 8.426, "b": 9.021, "c": 4.493}, "sites": [["Sc", "2a", 0, 0, 0], ["Mg", "4h", 0.2905, 0, 0.5], ["In", "4e", 0.25, 0.25, 0], ["In", "4j", 0, 0.2263, 0.5]], "relaxed_in": "r²SCAN", "before_relaxation": {"source": "a calculated one from the Alexandria database", "space_group": "Cmmm", "cell": {"a": 8.355, "b": 9.122, "c": 4.582}, "sites": [["Sc", "2a", 0, 0, 0], ["Mg", "4h", 0.2945, 0, 0.5], ["In", "4e", 0.25, 0.25, 0], ["In", "4j", 0, 0.2218, 0.5]]}}, "notes_on_the_results": {"notes": ["No lower state came from starting with parallel or opposed spins."]}, "run_times": {"relaxation_and_ground_state": ["The learned potential PET-MAD, first guess at the structure, which DFT may not use (7 atoms): 14 s on 4 vCPUs (AMD EPYC).", "r²SCAN single point, 9 runs: from 6 s (7 atoms, 200 k-points, light settings) to 21 s (14 atoms, 96 k-points, spin-polarised, light settings) on 4 vCPUs, summing to 1.8 min.", "r²SCAN single point, 2 runs (14 atoms, spin-polarised, light settings): 8 s (100 k-points) and 9 s (112 k-points) on 16 vCPUs (Intel Xeon).", "r²SCAN relaxation, 2 runs (7 atoms): 9 s (216 k-points, 6 steps) and 21 s (512 k-points, 5 steps) on 16 vCPUs (Intel Xeon).", "r²SCAN single point with band energies (7 atoms, 250 k-points, bands at 231 k-points): 24 s on 16 vCPUs (Intel Xeon).", "Together these used 27 vCPU-minutes."]}}